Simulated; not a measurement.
{"material": "amorphous As₃₈Ge₂₉Se₃₃", "family": "infrared chalcogenide glasses", "design": {"base": "As", "second": "Ge", "second_percent": 29, "third": "Se", "third_percent": 33, "fourth": null, "fourth_percent": 0}, "nominal_atomic_percent": {"As": 38.0, "Ge": 29.0, "Se": 33.0}, "method": "One cell of this glass, which learned potentials quenched from the melt and DFT then relaxed. One cell's values scatter about the glass's. The melts were cooled under a load, which was chosen to bring six trial glasses near their measured densities. So fast a quench leaves more disorder than a real glass has, and the composition may really crystallise or unmix. VASP then calculated the cells in r²SCAN+rVV10 at one k-point, without spin. A cell counts as relaxed if no force is over 0.15 eV/Å. A learned potential proposes how the ions follow a strain or a field, and directions in which it slides are pinned. That can leave one cell's modulus a fifth too high. The moduli are Voigt's averages, an upper bound. Neighbours are counted within 0.4 Å of the sum of their covalent radii but not across four-membered rings, and their means are over the atoms. The mean bond length averages each kind of bond's median. The formation energy is from the elements' crystals and molecules, whose runs had their own cutoff and k-meshes, with no correction. The electrons' responses are plain r²SCAN's. The spectrum is of independent electrons on a finer mesh, with the empty bands raised by HSE06's shift. Tauc's line is fitted where α is 100,000 to 400,000 per cm. The index is at 1550 nm, from that spectrum alone. The index leaves out the defects' absorption, below the Tauc gap or under 0.25 eV in r²SCAN. A nearly gapless cell's index can be a fifth from the others'.", "check_against_measurements": {"summary": "Against measurements on chalcogenide films and glasses, this method's mean error, and its root-mean-square error in a change, were: density 3% low and 4% (32 cases, and 1 with no value); Young's modulus 14% low and 20% (32 cases); index 7% high and 11% (18 cases); dielectric constant κ 4% high and 24% (8 cases, and 2 with no value); Tauc gap 22% low and 29% (27 cases). Over amorphous materials of all sorts, they were 1% high and 2% for 50 bond lengths, and 1% high and 13% for 53 coordination numbers. Between like materials the Tauc gap did no better than predicting no change. There were too few cases to judge dielectric constant κ. No formation energy or thermal conductivity was compared.", "properties": {"density": {"bar": "met", "least_change_taken_as_resolved": "10%"}, "Young's modulus": {"bar": "missed, with an error in a change of 20%, against a bar of 13% and 44% for predicting no change", "least_change_taken_as_resolved": "22%"}, "refractive index": {"bar": "missed, with an error in a change of 11%, against a bar of 3.5% and 22% for predicting no change", "least_change_taken_as_resolved": "13%"}, "mean bond length": {"bar": "missed, with an error in a change of 2.7% among films, against a bar of 2% and 22% for predicting no change", "least_change_taken_as_resolved": "4%"}, "mean coordination number": {"bar": "missed, with an error in a change of 13% (15% among films), against a bar of 10% and 69% for predicting no change", "least_change_taken_as_resolved": "17%"}}, "failed": {"Tauc gap, between like materials": "an error in a change of 29%, against a bar of 9% and 24% for predicting no change"}}, "doubts": ["Its gap in r²SCAN is under 0.25 eV on the spectrum's finer mesh, and defect levels often inflate such a cell's ε∞, which here is 11.5."], "atoms_in_the_cell": {"As": 38, "Ge": 29, "Se": 33}, "density_g_per_cm3": 4.806, "youngs_modulus_gpa": 38.709, "mean_coordination": 2.96, "mean_bond_length_angstrom": 2.451, "formation_energy_ev_per_atom": -0.035, "static_dielectric_constant": 14.696, "refractive_index": 3.569, "tauc_gap_ev": 0.985, "bulk_modulus_gpa": 26.766, "shear_modulus_gpa": 15.373, "electronic_dielectric_constant": 11.526, "hse06_gap_between_levels_at_gamma_ev": 0.678, "failures": [], "structure_from_the_learned_potential": {"cubic_cell_side_angstrom": 13.819, "positions_angstrom": {"As": [[8.801, 4.383, 2.109], [2.301, 13.299, 4.045], [11.627, 9.868, 4.967], [5.948, 4.096, 5.169], [1.38, 11.49, 5.542], [10.388, 4.384, 5.243], [6.121, 5.808, 6.999], [13.133, 0.503, 1.391], [13.024, 6.182, 3.687], [0.731, 2.017, 7.2], [7.014, 0.98, 0.92], [2.42, 5.388, 8.209], [4.038, 3.061, 13.63], [3.791, 6.745, 6.634], [8.842, 11.506, 6.473], [4.685, 10.159, 9.458], [2.676, 4.628, 2.445], [1.628, 2.798, 13.116], [9.221, 6.616, 4.873], [12.743, 1.244, 10.931], [13.432, 7.568, 7.736], [11.517, 9.133, 7.313], [7.249, 10.193, 13.347], [1.461, 0.488, 0.28], [1.046, 7.518, 4.735], [1.127, 9.429, 8.378], [7.785, 9.302, 6.86], [7.759, 3.269, 0.123], [0.232, 7.861, 0.984], [12.71, 4.817, 5.72], [9.569, 7.578, 7.185], [3.961, 2.728, 5.928], [5.48, 0.141, 12.931], [2.281, 4.317, 4.915], [9.451, 3.463, 7.309], [13.783, 10.163, 1.782], [5.292, 2.315, 11.631], [10.181, 2.755, 3.339]], "Ge": [[0.423, 10.058, 10.695], [3.967, 3.497, 8.363], [0.181, 0.738, 3.576], [7.132, 5.42, 12.291], [6.408, 3.902, 2.233], [8.907, 9.857, 1.497], [2.509, 0.599, 6.221], [0.295, 2.898, 4.958], [7.641, 2.426, 5.982], [10.122, 7.509, 10.761], [12.438, 6.74, 9.836], [7.085, 9.665, 9.226], [1.01, 8.382, 12.493], [7.503, 12.47, 12.304], [5.3, 5.95, 1.262], [11.869, 10.859, 11.045], [4.547, 11.409, 7.336], [0.157, 9.768, 4.209], [10.63, 12.104, 9.175], [6.58, 12.573, 6.47], [10.436, 0.278, 10.774], [0.236, 13.344, 12.223], [12.66, 0.506, 6.895], [3.782, 9.624, 0.784], [3.379, 8.297, 8.55], [8.179, 11.343, 4.096], [11.115, 7.773, 3.817], [2.016, 7.016, 2.533], [10.774, 3.8, 11.201]], "Se": [[4.084, 5.403, 13.098], [6.129, 4.317, 8.867], [11.999, 4.487, 9.247], [0.736, 4.014, 1.193], [7.678, 9.098, 3.443], [3.104, 13.116, 8.09], [10.494, 9.295, 12.244], [5.44, 1.798, 2.673], [6.501, 0.935, 7.464], [12.123, 2.689, 12.807], [4.302, 7.892, 2.512], [3.391, 1.998, 10.125], [7.685, 11.923, 9.939], [3.458, 10.269, 5.505], [12.296, 13.364, 4.759], [9.05, 2.329, 10.543], [9.542, 13.469, 12.96], [3.484, 8.576, 12.51], [9.636, 11.986, 2.349], [7.229, 6.975, 0.389], [8.712, 1.139, 4.273], [10.767, 8.292, 1.488], [2.158, 11.161, 1.541], [9.897, 5.692, 12.412], [12.496, 11.842, 13.161], [5.6, 11.107, 0.987], [3.362, 6.515, 10.125], [6.164, 12.609, 4.126], [7.682, 7.607, 10.315], [1.816, 11.942, 11.098], [0.061, 6.302, 11.688], [13.012, 12.71, 8.547], [10.548, 1.336, 7.695]]}}, "structure_relaxed_by_dft": {"cubic_cell_side_angstrom": 13.772, "positions_angstrom": {"As": [[8.873, 4.521, 1.996], [2.113, 13.247, 4.125], [11.563, 9.793, 4.887], [5.955, 4.346, 5.29], [1.293, 11.35, 5.578], [10.348, 4.371, 5.282], [6.276, 6.078, 7.092], [12.943, 0.578, 1.364], [12.968, 6.083, 3.636], [0.472, 1.964, 7.249], [7.094, 1.252, 0.97], [2.546, 5.318, 8.144], [3.912, 2.894, 13.63], [3.872, 6.761, 6.622], [8.78, 11.521, 6.387], [4.697, 10.166, 9.402], [2.729, 4.484, 2.56], [1.511, 2.874, 13.007], [9.165, 6.584, 4.867], [12.714, 1.202, 10.82], [13.411, 7.558, 7.675], [11.503, 9.127, 7.248], [7.338, 10.179, 13.218], [1.354, 0.561, 0.313], [1.02, 7.404, 4.712], [1.151, 9.375, 8.376], [7.756, 9.303, 6.819], [8.364, 3.173, 0.042], [0.279, 7.78, 0.965], [12.665, 4.844, 5.738], [9.56, 7.585, 7.144], [3.912, 2.369, 5.794], [5.538, 0.353, 12.963], [2.255, 4.111, 4.983], [9.408, 3.436, 7.364], [0.039, 10.09, 1.743], [5.259, 2.442, 11.565], [10.145, 2.835, 3.305]], "Ge": [[0.392, 10.021, 10.683], [4.048, 3.359, 8.116], [0.007, 0.675, 3.564], [7.174, 5.08, 12.42], [6.624, 4.397, 2.93], [8.884, 9.79, 1.462], [2.283, 0.621, 6.282], [0.172, 2.827, 4.976], [7.577, 2.538, 5.967], [10.03, 7.461, 10.623], [12.423, 6.679, 9.777], [7.089, 9.681, 9.197], [1.021, 8.287, 12.409], [7.509, 12.553, 12.33], [5.462, 6.011, 1.419], [11.794, 10.828, 11.003], [4.469, 11.403, 7.267], [0.158, 9.65, 4.173], [10.471, 11.975, 9.152], [6.499, 12.596, 6.396], [10.394, 0.246, 10.711], [0.188, 13.288, 12.217], [12.434, 0.426, 6.88], [3.813, 9.544, 0.732], [3.409, 8.244, 8.58], [8.098, 11.353, 4.026], [11.075, 7.69, 3.776], [2.048, 6.884, 2.541], [10.671, 3.741, 11.092]], "Se": [[4.111, 5.295, 13.345], [6.21, 4.287, 8.677], [11.979, 4.401, 9.189], [0.735, 3.978, 1.255], [7.568, 9.111, 3.371], [2.852, 12.917, 8.068], [10.504, 9.185, 12.182], [5.592, 2.279, 2.602], [6.454, 0.976, 7.435], [12.021, 2.653, 12.685], [4.274, 7.893, 2.558], [3.51, 1.91, 9.975], [7.618, 11.987, 9.951], [3.441, 10.218, 5.421], [12.019, 13.314, 4.731], [8.908, 2.267, 10.462], [9.595, 13.479, 12.948], [3.476, 8.477, 12.424], [9.634, 11.917, 2.31], [7.234, 7.037, 0.278], [8.65, 1.249, 4.251], [10.715, 8.189, 1.444], [2.236, 11.086, 1.537], [9.837, 5.654, 12.293], [12.428, 11.735, 13.142], [5.602, 11.075, 0.832], [3.573, 6.374, 10.085], [6.142, 12.725, 4.041], [7.571, 7.637, 10.301], [1.81, 11.888, 11.144], [0.219, 6.174, 11.514], [12.862, 12.497, 8.436], [10.328, 1.219, 7.688]]}}, "run_times": ["melt and quench on a learned NEP in LAMMPS, and an anneal on PET-MAD-S 1.6, 6 runs (100 atoms): 1,548 to 1,583 s each on 4 vCPUs (AMD EPYC).", "r²SCAN+rVV10 relaxation in VASP, 6 runs (100 atoms): 282 to 764 s each on 16 vCPUs (AMD EPYC, Intel Xeon).", "r²SCAN response to a field in VASP, 3 runs (100 atoms): 1,704 to 2,268 s each on 16 vCPUs (AMD EPYC).", "r²SCAN+rVV10 force constants in VASP, 3 runs (100 atoms): 320 to 693 s each on 16 vCPUs (AMD EPYC, Intel Xeon).", "r²SCAN+rVV10 elastic constants in VASP, 6 runs (100 atoms): 573 to 959 s each on 16 vCPUs (AMD EPYC, Intel Xeon).", "HSE06 levels in VASP, 4 runs (100 atoms): 119 to 212 s each on 16 vCPUs (AMD EPYC, Intel Xeon).", "r²SCAN optical spectrum in VASP, 4 runs (100 atoms): 332 to 698 s each on 16 vCPUs (AMD EPYC, Intel Xeon).", "r²SCAN response to a field in VASP, with no result: 80 s on 16 vCPUs (AMD EPYC)."]}